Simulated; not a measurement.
{"formula": "Fr4HBr3", "space_group": "Cmmm", "property": "refractive index and optical absorption", "method": {"name": "r²SCAN+rVV10 by independent particles, moved to HSE06's gap, without excitons, local fields, phonons or spin–orbit coupling", "program": "dft", "known_error": "In our tests on 54 crystals with direct gaps over 1.2 eV, it missed the refractive index measured below the gap by 3% on average, while Abbe numbers were about a quarter too high, and absorption near the edge was often only half the measured."}, "notes": ["The onsets share the error of HSE06's gap. In our tests on 150 semiconductors to which it gave 1 to 4 eV, HSE06 missed the measured gap by 0.3 eV on average, and was up to about 1 eV too narrow in ionic ones.", "Coordinates of k are in the reciprocal axes of the conventional cell.", "The remaining notes are on the crystal's structure and ground state.", "Nearly all the compounds of Fr from which the hull is built are copies of like elements' compounds, so a missing competing phase is likelier than usual.", "The gap in r²SCAN+rVV10 is typically 20 to 30% too narrow, by our tests."], "values": {"refractive_index_at_long_wavelengths": 1.68, "electronic_permittivity": 2.81, "refractive_index_at_589_nm": 1.71, "birefringence_at_long_wavelengths": 0.002, "birefringence_at_589_nm": 0.003, "abbe_number": 26, "onset_of_direct_absorption_at_1_per_μm_eV": 4.06, "onset_above_band_gap_eV": 0.3, "onset_of_direct_absorption_at_10_per_μm_eV": 4.45, "direct_absorption_at_589_nm_per_μm": 0, "efficiency_of_an_ideal_solar_cell_0.5_μm_thick_by_direct_absorption_percent": 0.0}, "structure": {"cell": {"a": 10.202, "b": 14.379, "c": 5.083}, "sites": [["Fr", "4g", 0.2688, 0, 0], ["Fr", "4j", 0, 0.2631, 0.5], ["H", "2c", 0.5, 0, 0.5], ["Br", "2d", 0, 0, 0.5], ["Br", "4e", 0.25, 0.25, 0]], "relaxed_in": "r²SCAN+rVV10", "starting_structure": "a guess, made by putting other elements into another crystal's structure, with its cell estimated from like compounds, by learned potentials and a fit to DFT's volumes"}, "ground_state": {"method": "r²SCAN+rVV10", "program": "dft", "energy_above_hull_meV_per_atom": 62, "magnetic_order": "none"}, "notes_on_the_results": {"notes": ["Every transition is moved up by 0.61 eV, which makes the least direct gap 4.06 eV, as in HSE06. The band gap in HSE06 is 3.75 eV, and without phonons nothing is absorbed between the two.", "The transition across r²SCAN+rVV10's least direct gap, at the zone-boundary point k = (0.5, 0.5, 0), is allowed: its Kane energy 2|p|²/m is 1.41 eV, as a mean over polarisations (3.3 along a, 0.93 along b and 0.00 along c).", "The polarisations' onsets lie close together: their spread, from where one reaches 1 per μm to where all do, is 0.03 eV.", "Up to 11 eV, the mean ε₂, smoothed by 0.1 eV, has peaks of 1.0 at 4.5 eV, 2.4 at 7.5 eV and 2.7 at 9.7 eV."]}, "run_times": {"this_property": ["HSE06 single point (8 atoms, 16 k-points): 8 s on 16 vCPUs (AMD EPYC).", "r²SCAN+rVV10 single point with independent-particle optics, 2 runs (8 atoms, 54 k-points): 51 s (1 k-point for the optics, 24 empty bands) and 3.6 min (62 empty bands, k·p interpolation between the k-points) on 4 vCPUs.", "Together these used 20 vCPU-minutes."]}}